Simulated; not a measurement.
{"step": "Co(EtCp)2* → Co(cyclo[C(CHCH3)CHCHCHCH])(EtCp)* + H*", "covered_by": "H*, 12 in the cell, or 8.1 a nm²", "abbreviations": {"EtCp": "ethylcyclopentadienyl, C7H9"}, "face": "CoSi₂(111)", "about": "Part of a network of reactions for the thermal atomic layer deposition of CoSi2 on itself. The slab was cut from the crystal at rev-vdW-DF2's lattice (a = 5.349 Å), and is 10.7 Å thick, with its lowest 50% of atoms held and Si outermost. In rev-vdW-DF2 it had the lowest surface energy of 18 endings of 9 low-index faces that aren't polar, each in its smallest cell, at chemical potentials midway between those of the film's equilibria with its two neighbouring solids. In rev-vdW-DF2's tests of this slab with Cl, CO and an adatom, a finer k-mesh than the energies' moved an energy of adsorption by up to 0.02 eV (1.6%), a wider cell (where the site was the same) by 0.01 eV (1.2%), and more held layers by 0.09 eV (7.5%), where the percentages are of those energies' mean size.", "method": "Plane-wave PAW DFT in our DFT code. rev-vdW-DF2 made the structures and vibrations, from starts that learned potentials proposed, and r²SCAN+rVV10, optB88-vdW and RPBE are single points on those structures. optB88-vdW is close kin to rev-vdW-DF2, so their agreement shows little. RPBE has no dispersion, so it binds large fragments too weakly, to the slab and to each other. A star marks what is adsorbed. Energies are electronic, with no zero-point energy unless they say so. PET-MAD ran with D3 dispersion. The slab is Co48Si96, with its lowest 72 atoms held, in a cell of 1.49 nm² by 30 Å, with a dipole correction. Its k-mesh is 2×2 shifted for structures and 3×3 shifted for energies, which are extrapolated from a Gaussian smearing of 0.2 eV. Each energy had a search for lower electronic states. rev-vdW-DF2's also tested for a magnet, and the other methods have spin only where it found one. In a bond or a structure the slab's atoms are marked (s) and the layer's (l), and z is from the slab's highest atom under the layer alone. Atoms count as bonded within 1.22 times the sum of their covalent radii plus 0.1 Å, and hollows of different stacking aren't told apart. Wavenumbers are with the slab held still, so by the reduced mass the stretch of a bond to one of its atoms is too low, by up to about half where that atom is much the lighter. The layer is held still too, so the stretch of a heavy atom's bond to one of its light atoms can be several times too low. The layer's copies are spectators, and whatever the equation names is added to them. Every structure has that same count, which stay whole on the slab but are arranged anew, and its energy is taken against the layer alone, as its own search arranged it, which needn't be the lowest way. What is added can squeeze the spectators into the rest of a small cell, which can cost more than on a wide face at this coverage. Only a metal atom that is added, bare or in a complex, may bond to spectators, and not if one of its ligands is their like. Any other bond to one counts as another species, and so as another step. Whether such a layer would form, or last at a process's temperature, isn't tested here. Each reactant and product is at its lowest found, in a cell of its own with the whole layer. But Co(EtCp)2* was sought by landing the free molecule, so a lower form may lie behind a barrier. A path may pass through such a form, and the values still count from the given one.", "the_layer_alone_in_rev-vdW-DF2": {"copies_by_their_bonds": {"H to 1 Co and 1 Si": 12}}, "search": "The learned potential PET-MAD began 18 scans and 40 guesses with the bonds half made, tried tops in 64 further arrangements of the spectators, and refined the lowest. DFT tried 3 of its lowest paths, and a lower one may exist. Moves between sites, of the spectators too, are taken to be faster than the step.", "known_errors": ["Against 15 barriers of small molecules on Ru, Rh, Ir and NiAl, derived from measurements (three are those of functionals that match molecular beams, one of them RPBE), the mean absolute error was 0.41 eV (46% of the mean size) in rev-vdW-DF2, 0.50 (55%) in r²SCAN+rVV10, 0.35 (39%) in optB88-vdW and 0.16 (18%) in RPBE. On average rev-vdW-DF2 put the 7 from the gas 0.56 eV (77%) too low, the 5 splittings on the surface 0.29 eV (31%) too low and the 3 recombinations 0.28 eV (22%) too high. In rev-vdW-DF2, 29 differences between them of over 0.2 eV (0.87 on average) were 58% off, and 86% had the right sign. So rev-vdW-DF2 missed our pass mark (0.2 eV and 25%, with differences under 50% off and 85% right in sign). RPBE met it. Trends between faces are barely tested. No measured case had a halogen, a precursor or a large ligand, or was on Mo or a silicide.", "In all 26 whole reactions that were checked against tabulated enthalpies (of metal halides, carbonyls and RuO₄), all four methods put the way from the gaseous precursor to the film too far uphill, by a mean 1.6 to 1.9 eV a molecule (47% to 57% of the mean size). Their spread doesn't show this error, and how it's shared among the steps is unknown.", "That check is of clean faces. Among spectators only two values were checked, water's binding among O on Ru and CO's barrier to burning among O on Rh (with 0.44 of a layer, against the measured 0.5), and the mean absolute error was 0.18 eV (20% of the mean size) in rev-vdW-DF2, 0.33 (37%) in r²SCAN+rVV10, 0.18 (21%) in optB88-vdW and 0.27 (30%) in RPBE. These are too few for a pass.", "A lower arrangement may exist. A fragment that is no step's reactant has seldom had such a start.", "Of 161 random states and tops on covered faces, a search twice as long from another seed found one lower by over 0.1 eV for 29 (18%), by 1.12 eV at most, and only a higher one for 25. It found one for 1 of the 2 that had none.", "In 14 random cases with no spin in the narrower cells, VASP's r²SCAN+rVV10 gave the saddles' heights over their two ends within 0.008 eV of this program's on average (1.0% of their mean size), and 0.04 eV at worst."], "outcome": "The top is a saddle that was converged on DFT's forces, with a negative curvature along its mode. DFT relaxations from its two sides gave the structures before and after it. Those could stop at 0.05 eV/Å, so either may be a shelf and no true minimum.", "top_above_the_reactants_eV": {"covered": {"rev-vdW-DF2": 1.26, "r²SCAN+rVV10": 1.24, "optB88-vdW": 1.23, "RPBE": 1.34, "range": "0.11 eV, 9% of their mean size (0.03 eV without RPBE)"}, "clean": {"rev-vdW-DF2": 1.3, "r²SCAN+rVV10": 1.34, "optB88-vdW": 1.38, "RPBE": 1.59}}, "top_above_the_free_molecule_eV": {"covered": {"rev-vdW-DF2": -0.21, "r²SCAN+rVV10": -0.14, "optB88-vdW": -0.38, "RPBE": 1.34, "range": "1.72 eV, 332% of their mean size (0.24 eV without RPBE)", "signs": "differ, but only by RPBE's"}, "clean": {"rev-vdW-DF2": -0.55, "r²SCAN+rVV10": -0.62, "optB88-vdW": -0.57, "RPBE": 1.03}}, "rise_of_the_top_from_the_clean_face_eV": {"rev-vdW-DF2": 0.34, "r²SCAN+rVV10": 0.48, "optB88-vdW": 0.18, "RPBE": 0.31, "range": "0.30 eV, 92% of their mean size (0.30 eV without RPBE)", "signs": "agree"}, "rates": {"about": "By transition-state theory, at kT/h over the highest in free energy of the top and the two sides, with no tunnelling, diffusion or count of equivalent paths. Where two fragments meet, a constant is per site, and is to be multiplied by both coverages. The adsorbate's atoms vibrate harmonically on a rigid slab, with imaginary modes and those under 50 cm⁻¹ raised to that, which understates the entropy of what is loosely bound. They leave out the layer's own vibrations and the entropy of its arrangements. The products apart have no energy here, so no rise to them is counted.", "°C": [200, 300, 400], "forward": {"rev-vdW-DF2_zero_point_change_to_the_top_eV": -0.17, "rev-vdW-DF2_prefactor_over_the_top_at_300_°C_per_s": "4.0e+12", "log10_rate_constant_per_s": {"rev-vdW-DF2": [1.0, 3.1, 4.5], "r²SCAN+rVV10": [1.2, 3.3, 4.7], "optB88-vdW": [1.3, 3.4, 4.8], "RPBE": [0.2, 2.4, 4.0], "range": [1.1, 1.0, 0.8], "range_without_RPBE": [0.3, 0.3, 0.3]}}, "from_the_gas": {"about": "Of an ideal gas that is trapped at every collision, and then either leaves or takes this step, on 15 sites a nm². It assumes a free way to where the path begins, which may be a ready hole in the layer, so the real chance may be orders of magnitude lower.", "collisions_per_site_and_s_at_10_Pa": [5200.0, 4700.0, 4300.0], "log10_chance_per_collision_if_the_way_in_is_free": {"rev-vdW-DF2": [-4.2, -4.6, -4.9], "r²SCAN+rVV10": [-5.0, -5.3, -5.5], "optB88-vdW": [-2.3, -3.1, -3.6], "RPBE": [-20.7, -18.3, -16.5], "range": [18.4, 15.2, 12.9], "range_without_RPBE": [2.7, 2.2, 1.9]}}}, "in_rev-vdW-DF2": {"apart": {"Co(EtCp)2*": "C to 1 Si", "H*": "H to 1 Co and 1 Si"}, "along_the_path": {"before": {"eV_against_the_top_on_the_structures_mesh": -1.26, "parting_C22–H23_Å": 1.11, "bonded": "C to 1 Si"}, "top": {"eV_against_the_top_on_the_structures_mesh": 0.0, "parting_C22–H23_Å": 2.04, "bonded": "H to 1 Si; C to 1 Si"}, "after": {"eV_against_the_top_on_the_structures_mesh": -0.02, "parting_C22–H23_Å": 2.44, "bonded": "H to 1 Si; C to 1 Si"}}, "at_the_top": {"bonds_to_the_slab_Å": {"H23–Si(s)": [1.54], "C30–Si(s)": [1.97]}, "own_bonds_Å": {"C2–C6": 1.53, "Co1–C9": 2.05, "C6–C9": 1.5, "Co1–C10": 2.04, "C9–C10": 1.44, "Co1–C12": 2.11, "C10–C12": 1.44, "Co1–C14": 2.1, "C12–C14": 1.42, "Co1–C16": 2.03, "C9–C16": 1.44, "C14–C16": 1.44, "C18–C22": 1.49, "Co1–C25": 2.04, "C22–C25": 1.41, "Co1–C26": 2.0, "C25–C26": 1.46, "Co1–C28": 2.04, "C26–C28": 1.42, "C28–C30": 1.51, "Co1–C32": 1.99, "C25–C32": 1.45, "C30–C32": 1.51}, "bader_charge_e": -0.91, "bader_charges_e": {"Co1": 0.66, "C2": 0.03, "C6": 0.07, "C9": -0.09, "C10": -0.12, "C12": -0.11, "C14": -0.1, "C16": -0.12, "C18": 0.04, "C22": -0.01, "C25": -0.07, "C26": -0.13, "C28": -0.11, "C30": -0.5, "C32": -0.14}, "work_function_eV": {"the_layer_alone": 4.3, "with_it": 3.69}, "moment_of_the_cell_μB": 0.67, "wavenumbers_cm-1": "99i 39 41 50 59 67 93 106 116 122 139 161 197 206 222 247 266 323 350 367 395 434 453 478 489 568 576 593 601 615 618 642 681 714 759 764 775 799 816 823 843 854 862 870 891 906 930 956 967 969 1006 1008 1031 1034 1042 1053 1060 1077 1115 1156 1182 1190 1215 1221 1247 1295 1299 1336 1337 1348 1359 1373 1377 1379 1415 1420 1425 1441 1452 1460 1478 1638 2890 2902 2916 2925 2944 2963 3005 3008 3010 3052 3087 3094 3109 3119 3127 3138 3149", "to_the_nearest_spectators_Å": ["H33–H(l) 2.18", "H19–H(l) 2.33", "H31–H(l) 2.35"], "structure_Å": "Co1 0.00 0.00 4.58; C2 0.60 -3.75 4.10; H3 -0.06 -3.25 3.37; H4 1.13 -4.55 3.58; H5 -0.04 -4.22 4.87; C6 1.59 -2.76 4.72; H7 2.23 -3.30 5.44; H8 2.28 -2.38 3.95; C9 0.96 -1.60 5.43; C10 1.62 -0.37 5.77; H11 2.64 -0.11 5.50; C12 0.71 0.47 6.50; H13 0.93 1.47 6.88; C14 -0.53 -0.22 6.60; H15 -1.44 0.16 7.06; C16 -0.39 -1.47 5.92; H17 -1.18 -2.21 5.80; C18 -3.84 0.39 3.81; H19 -3.79 -0.51 3.18; H20 -3.94 0.06 4.86; H21 -4.76 0.93 3.55; C22 -2.64 1.26 3.64; H23 -3.06 1.63 1.68; H24 -2.72 2.30 3.97; C25 -1.37 0.79 3.29; C26 -0.12 1.54 3.31; H27 -0.01 2.58 3.62; C28 0.91 0.67 2.87; H29 1.96 0.96 2.81; C30 0.32 -0.50 2.12; H31 0.93 -1.42 2.24; C32 -0.96 -0.56 2.92; H33 -1.66 -1.39 2.88; Si(s) -3.07 1.58 0.14; Si(s) 0.20 -0.33 0.16; H(l) -1.64 -2.26 0.88; H(l) -3.77 -0.99 0.90; H(l) 2.80 -0.95 0.89"}}, "notes": ["Co(EtCp)2* is bound differently on the clean face (no bond to the slab), so the two faces' values are of unlike states."], "doubts": ["The barrier to getting through the layer from the gas has no estimate here, and may be what limits this step.", "Some of these results are doubtful; see the notes after them."], "notes_on_the_results": {"doubts": ["Co(EtCp)2* on the clean face has no bond to the surface, but a Bader charge of +0.62 e in rev-vdW-DF2. The energy of such a transfer of charge depends on the cell's area, and these functionals tend to overstate it."]}, "run_times": ["a search for a fragment's layers with the learned potential PET-MAD (179 atoms): 4,039 s on 16 vCPUs (Intel Xeon).", "anneals by molecular dynamics, and relaxations with a learned potential, and not DFT (156 atoms): 36 s on one shared H100.", "relaxations with a learned potential, and not DFT (156 atoms): 1 s on one shared H100.", "rev-vdW-DF2 relaxation of a slab in our DFT code, 4 runs (156 atoms): 91 to 229 s each on 16 vCPUs (AMD EPYC, Intel Xeon).", "rev-vdW-DF2 single point on a slab in our DFT code, with a search for lower electronic states, 3 runs (156 atoms): 85 to 749 s each on 16 vCPUs (AMD EPYC, Intel Xeon).", "a search for a fragment's poses with the learned potential PET-MAD (177 atoms): 1,733 s on 16 vCPUs (AMD EPYC).", "a search for a step's saddles with the learned potential PET-MAD, 2 runs (177 to 189 atoms): 2,688 to 3,114 s each on 16 vCPUs (AMD EPYC, Intel Xeon).", "a search for a fragment's poses among spectators with the learned potential PET-MAD (189 atoms): 1,059 s on 16 vCPUs (Intel Xeon).", "rev-vdW-DF2 search for a saddle and its ends in our DFT code, with the learned potential PET-MAD choosing the steps (189 atoms): 6,502 s on 16 vCPUs (AMD EPYC).", "r²SCAN+rVV10 single point on a slab in our DFT code, with a search for lower electronic states (156 atoms): 879 s on 16 vCPUs (Intel Xeon).", "optB88-vdW single point on a slab in our DFT code, with a search for lower electronic states (156 atoms): 81 s on 16 vCPUs (AMD EPYC).", "RPBE single point on a slab in our DFT code, with a search for lower electronic states (156 atoms): 118 s on 16 vCPUs (Intel Xeon).", "rev-vdW-DF2 single point on a slab in our DFT code, with a search for lower electronic states (189 atoms): 1,778 s on 32 vCPUs (Intel Xeon).", "r²SCAN+rVV10 single point on a slab in our DFT code, with a search for lower electronic states (189 atoms): 440 s on 32 vCPUs (AMD EPYC).", "optB88-vdW single point on a slab in our DFT code, with a search for lower electronic states (189 atoms): 417 s on 32 vCPUs (AMD EPYC).", "RPBE single point on a slab in our DFT code, with a search for lower electronic states (189 atoms): 943 s on 32 vCPUs (Intel Xeon).", "rev-vdW-DF2 force constants of an adsorbate by finite differences in our DFT code, 6 runs (189 atoms): 1,629 to 4,892 s each on 16 vCPUs (AMD EPYC, Intel Xeon)."]}